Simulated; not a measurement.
{"formula": "Ag3PtBr8", "space_group": "C222", "property": "relaxed structure and formation energy", "method": {"name": "r²SCAN+rVV10", "program": "dft"}, "notes": ["A learned potential took the relaxation's first steps, and DFT finished it. No distortion of lower symmetry was looked for, except any that an order of spins or orbitals brings, so the crystal may be unstable against one.", "The values with spin–orbit coupling rest on a further run, with no atom moved. All the others leave it out.", "The hull is built from a list of measured and predicted phases of these elements, in the same method. Most of those were relaxed by a learned potential and then loosely by DFT, which in a few left the potential's cell as it was.", "In our tests the cohesive energies of 22 transition metals missed by 0.4 eV per atom on average, and a compound carries its elements' errors in proportion.", "The states at the Fermi level are averaged over about 0.1 eV.", "A label such as Ag1 counts that element's sites, in the structure's order.", "The formation energy is relative to fcc Ag, fcc Pt and solid Br₂.", "Our list of phases has no other structure of this formula, so none was compared."], "caution": "Some of these results are doubtful; see the notes after them.", "structure": {"cell": {"a": 7.456, "b": 10.914, "c": 7.951}, "sites": [["Ag", "2a", 0, 0, 0], ["Ag", "4k", 0.25, 0.25, 0.7634], ["Pt", "2d", 0, 0, 0.5], ["Br", "4g", 0, 0.26, 0], ["Br", "4h", 0, 0.2277, 0.5], ["Br", "8l", 0.2401, -0.0061, 0.7173]], "relaxed_in": "r²SCAN+rVV10", "before_relaxation": {"source": "a calculated one from the Alexandria database", "space_group": "C222", "cell": {"a": 7.636, "b": 11.645, "c": 8.179}, "sites": [["Ag", "2a", 0, 0, 0], ["Ag", "4k", 0.25, 0.25, 0.7621], ["Pt", "2d", 0, 0, 0.5], ["Br", "4g", 0, 0.2319, 0], ["Br", "4h", 0, 0.2151, 0.5], ["Br", "8l", 0.2363, 0.0021, 0.7128]]}}, "values": {"formation_energy_eV_per_atom": -0.36, "energy_above_hull_meV_per_atom": 26, "cohesive_energy_eV_per_atom": 2.65, "band_gap_eV": 0.0, "states_at_fermi_level_per_eV_per_atom": 0.45, "unenhanced_sommerfeld_coefficient_mJ_per_K2_per_mol_of_atoms": 1.05, "density_g_per_cm3": 5.94, "volume_Å3_per_atom": 26.96, "magnetic_order": "none", "formation_energy_with_spin_orbit_eV_per_atom": -0.356, "band_gap_with_spin_orbit_eV": 0.0, "states_at_fermi_level_with_spin_orbit_per_eV_per_atom": 0.41, "dimensions_of_bonding": 3, "is_polar": false, "nearest_neighbours_Å": {"Pt–Br": 2.48, "Ag–Br": 2.65}, "neighbours": {"Ag1": "6 Br (2 at 2.84 and 4 at 2.87 Å) [AgBr₆ octahedron, angles 77 to 103°]", "Ag2": "6 Br (2 at 2.65, 2 at 2.81 and 2 at 2.82 Å) [AgBr₆ octahedron, angles 78 to 97°]", "Pt": "6 Br (2 at 2.48 and 4 at 2.49 Å) [PtBr₆ octahedron]", "Br1": "3 Ag (2 at 2.65 and 1 at 2.84 Å)", "Br2": "1 Pt at 2.48 Å and 2 Ag at 2.81 Å", "Br3": "1 Pt at 2.49 Å and 2 Ag at 2.82 and 2.87 Å"}, "shortest_distances_of_other_pairs_Å": {"Ag–Ag": 3.8, "Ag–Pt": 3.91}, "lowest_mixture_of_other_formulas": [{"formula": "Ag2PtBr6", "space_group": "R-3", "share_of_atoms": 0.75, "formation_energy_eV_per_atom": -0.411, "structure_is_from": "our own calculations"}, {"formula": "Ag3Br4", "space_group": "C2/m", "share_of_atoms": 0.194, "formation_energy_eV_per_atom": -0.397, "structure_is_by_analogy": true}, {"formula": "Br2", "share_of_atoms": 0.056}], "energy_above_that_mixture_meV_per_atom": 26}, "notes_on_the_results": {"notes": ["Through its 6 Br, Ag1 shares edges with 4 Ag and 2 Pt. Through its 6 Br, Ag2 shares edges with 2 Ag and 2 Pt, and corners with 4 Ag (Ag–Br–Ag 170 to 175°). Through its 6 Br, Pt shares edges with 6 Ag.", "No lower state came from starting with parallel or opposed spins. The first, coarse run had moments, which died in the relaxation.", "In our runs, under 1% of the halogen-rich crystals that began from a measured structure were metals without moments. So the real crystal may distort, split its valences or take moments, and have a gap, though HSE06 seldom opened one in such a metal's own structure."], "on_the_method": {"known_error": "On compounds with a large volume per atom in our tests, it missed measured formation enthalpies by 0.06 eV per atom and volumes by 1.7% on average. Its competing phases and elements may have used any of our builds. Put on one zero, their energies agreed within 0.13 meV per atom in nine of ten, but about one magnetic run in fifty ended in another state."}}, "run_times": {"relaxation_and_ground_state": ["The learned potential PET-MAD, first guess at the structure, which DFT may not use (12 atoms): 7 s on 4 vCPUs (AMD EPYC).", "r²SCAN+rVV10 single point, 8 runs (12 atoms): from 19 s (60 k-points, light settings) to 46 s (36 k-points, spin-polarised) on 4 vCPUs (Intel Xeon), summing to 4.2 min.", "r²SCAN+rVV10 single point, 3 runs: from 17 s (12 atoms, 60 k-points, spin-polarised, light settings) to 29 s (12 atoms, 300 k-points) on 16 vCPUs (Intel Xeon), summing to 72 s.", "r²SCAN+rVV10 relaxation, 2 runs (12 atoms, 128 k-points, spin-polarised): 51 s (8 steps) and 72 s (7 steps) on 16 vCPUs (Intel Xeon).", "r²SCAN+rVV10 single point with band energies (12 atoms, 144 k-points, bands at 140 k-points): 22 s on 16 vCPUs (Intel Xeon).", "r²SCAN+rVV10 single point with density of states (12 atoms, 64 k-points, 512-point k-mesh for the density of states): 26 s on 16 vCPUs (Intel Xeon).", "r²SCAN+rVV10+SOC single point with density of states (12 atoms, 64 k-points, 512-point k-mesh for the density of states): 87 s on 16 vCPUs (Intel Xeon).", "Together these used 1.8 vCPU-hours."]}}